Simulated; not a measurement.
{"formula": "Ca2Bi2Se5", "space_group": "P-3m1", "property": "Seebeck coefficient against doping and temperature", "of": {"carriers": "holes"}, "method": {"name": "Boltzmann equation at a constant relaxation time, on r²SCAN's bands with spin–orbit coupling and without rVV10", "program": "The DFT code and BoltzTraP2 26.3.1", "known_error": "In our tests on 18 doped crystals with gaps under 1 eV in r²SCAN, it missed 76 measured coefficients by 24 μV/K in the median, and nine in ten by under 100. Our checks add no k-points between the lines that a note describes, so a value can occasionally be off by several times what they show, above all where many bands cross near an edge, as in a supercell."}, "notes": ["The undoped values hang on the gap, and the coefficient above all on the assumption that electrons and holes have the same relaxation time. At 300 K they hold only for a perfect crystal, since a real one's defects can outnumber so few carriers.", "Each mass is that of one parabolic band with as many holes and the same conductivity or Seebeck coefficient. Those are of the holes alone, and count the undoped crystal's own among them.", "While one sign of carrier conducts, the coefficient depends on how the relaxation time changes with energy, and not on its length. The second set of values has scattering in proportion to the density of states, which in doped crystals missed measurements by more, nearly always falling short, and sometimes had the wrong sign.", "Doping only moves the Fermi level in the static crystal's bands, which is crude at 10²¹ per cm³. Phonon drag and polarons are left out, and whether the crystal can be so doped or so heated isn't calculated.", "The remaining notes are on the crystal's structure and ground state.", "The ground state's two gaps alone don't show whether spin–orbit coupling has inverted the bands.", "Without spin–orbit coupling, the gap in r²SCAN+rVV10 of a compound of Pb, Bi or Po can be far wider than the real one, as it is in PbTe and Bi₂Te₃.", "With spin–orbit coupling a gap in r²SCAN+rVV10 is usually too narrow, unless the bands are inverted, so it needn't be nearer the real one than the gap without."], "caution": "Some of these results are doubtful; see the notes after them.", "structure": {"cell": {"a": 4.163, "c": 16.638}, "sites": [["Ca", "2d", "1/3", "2/3", 0.1027], ["Bi", "2c", 0, 0, 0.3227], ["Se", "1a", 0, 0, 0], ["Se", "2d", "1/3", "2/3", 0.4147], ["Se", "2d", "1/3", "2/3", 0.7955]], "relaxed_in": "r²SCAN+rVV10", "starting_structure": "a calculated one, made by putting other elements into a structure from the Materials Project or the Crystallography Open Database and relaxing it with the learned potential PET-OMat"}, "values": {"net_doping_per_cm3": [1e+18, 1e+19, 1e+20, 1e+21], "seebeck_coefficient_microvolt_per_K": {"300 K": [409, 223, 79, 27], "600 K": [460, 312, 132, 56], "900 K": [-11, 313, 180, 92]}, "seebeck_coefficient_with_scattering_by_density_of_states_microvolt_per_K": {"300 K": [332, 148, 50, 7], "600 K": [355, 248, 86, -8], "900 K": [-124, 220, 119, -7]}, "seebeck_coefficient_by_axis_microvolt_per_K": {"a": {"300 K": [417, 231, 82, 27], "600 K": [466, 317, 134, 55], "900 K": [-8, 316, 180, 89]}, "c": {"300 K": [345, 148, -34, 23], "600 K": [359, 226, 65, 87], "900 K": [-76, 241, 154, null]}}, "conductivity_over_relaxation_time_1e18_per_ohm_m_s": {"300 K": [0.046, 0.43, 3.1, 10], "600 K": [0.035, 0.32, 2.7, 11], "900 K": [0.12, 0.27, 2.2, 11]}, "conductivity_over_relaxation_time_by_axis_1e18_per_ohm_m_s": {"a": {"300 K": [0.062, 0.59, 4.5, 15], "600 K": [0.05, 0.46, 3.9, 16], "900 K": [0.18, 0.4, 3.2, 16]}, "c": {"300 K": [0.015, 0.12, 0.22, 1.1], "600 K": [0.0062, 0.051, 0.22, 1.1], "900 K": [0.019, 0.033, 0.19, null]}}, "undoped_seebeck_coefficient_microvolt_per_K": {"300 K": -289, "600 K": -147, "900 K": -119}, "undoped_seebeck_coefficient_with_scattering_by_density_of_states_microvolt_per_K": {"300 K": -588, "600 K": -293, "900 K": -191}, "undoped_seebeck_coefficient_by_axis_microvolt_per_K": {"a": {"300 K": -278, "600 K": -139, "900 K": -117}, "c": {"300 K": -366, "600 K": -243, "900 K": -152}}, "undoped_conductivity_over_relaxation_time_1e18_per_ohm_m_s": {"300 K": 3.1e-05, "600 K": 0.014, "900 K": 0.13}, "undoped_conductivity_over_relaxation_time_by_axis_1e18_per_ohm_m_s": {"a": {"300 K": 4.1e-05, "600 K": 0.019, "900 K": 0.18}, "c": {"300 K": 1.1e-05, "600 K": 0.0032, "900 K": 0.02}}, "undoped_carriers_of_each_sign_per_cm3": {"300 K": 230000000000000.0, "600 K": 1.5e+17, "900 K": 1.8e+18}, "fermi_level_below_the_valence_band_top_eV": {"300 K": [-0.06, 0.01, 0.11, 0.41], "600 K": [-0.18, -0.06, 0.09, 0.4], "900 K": [-0.27, -0.15, 0.05, 0.37]}, "conductivity_mass_in_electron_masses": {"300 K": [0.61, 0.65, 0.91, 2.7], "600 K": [0.85, 0.87, 1.1, 2.6], "900 K": [1.1, 1.1, 1.3, 2.5]}, "seebeck_mass_in_electron_masses": {"300 K": [0.52, 0.54, 0.59, 0.89], "600 K": [0.56, 0.56, 0.55, 0.95], "900 K": [0.58, 0.58, 0.58, 1.1]}, "highest_power_factor_over_relaxation_time_1e10_W_per_m_K2_s": {"300 K": 2.5, "600 K": 4.9, "900 K": 9.3}, "doping_at_that_power_factor_per_cm3": {"300 K": 3e+19, "600 K": 6e+19, "900 K": 1e+21}, "seebeck_coefficient_at_that_power_factor_microvolt_per_K": {"300 K": 142, "600 K": 172, "900 K": 92}, "with_a_coefficient_of_at_least_100_microvolt_per_K": {"highest_power_factor_over_relaxation_time_1e10_W_per_m_K2_s": {"900 K": 7.1}, "doping_at_that_power_factor_per_cm3": {"900 K": 1e+20}, "seebeck_coefficient_at_that_power_factor_microvolt_per_K": {"900 K": 168}}, "gap_of_these_bands_eV": 0.53}, "ground_state": {"method": "r²SCAN+rVV10", "program": "dft", "energy_above_hull_meV_per_atom": 15, "magnetic_order": "none"}, "notes_on_the_results": {"notes": ["The undoped crystal's own electrons and holes change the coefficient by 10 μV/K or more up to 10¹⁸ per cm³ at 600 K and up to 10¹⁹ at 900 K, and the second set's often at heavier doping and lower temperature too. Those values, of which some even have their sign reversed, hang on the gap, and on giving electrons and holes the same relaxation time. r²SCAN usually makes a gap too narrow. HSE06 gives these bands a gap of 0.72 eV.", "The bands have a gap of 0.53 eV, against a gap of 1.23 eV without spin–orbit coupling.", "The sums count the calculated bands' states within 1.2 eV of the band edges, with BoltzTraP2's limit on the Fermi function's argument (fd._FD_XMAX) set to 60. For the second set, our script finds the mean squared velocity at each energy in bins of 0.005 meV, on up to eight randomly shifted k-meshes.", "BoltzTraP2 interpolated the bands from 386 k-points that symmetry leaves distinct, and misses further points near the edges by about 1 meV. The crystal's lattice planes lie up to 16.6 Å apart, so each k-point near a band edge was put on a line of 16 across the zone, at right angles to those planes. As a check, the sums were repeated with lines of half as many, and with a Fourier series that is smoother from one line to the next, each time with other random shifts. That changes the given tables of Seebeck coefficients and conductivities by 5% or less, with a coefficient's size taken as at least 86 μV/K and at most 500. Any that it changes by over 5%, or doesn't give, is null, as is an axis's coefficient wherever its conductivity is. So is any mass or power factor that rests on one, or itself changes by over 10%, or whose best doping isn't settled.", "The values without an axis are for grains of all orientations side by side. It can conduct under 5% as well along c as it does at best, so the coefficient there is of little use, and a few carriers of the other sign can set it.", "The highest power factor is sought among the dopings of 10¹⁷ to 10²¹ per cm³ that give the coefficient the carriers' own sign, and leave the Fermi level within 0.5 eV of the gap. At 900 K it is still rising at one of those limits. At 900 K its coefficient is under 100 μV/K in size, so the carriers' own conduction of heat would leave a poor thermoelectric."]}, "run_times": {"this_property": ["r²SCAN single point, 2 runs (9 atoms): 6 s (36 k-points) and 13 s (225 k-points) on 4 vCPUs (AMD EPYC).", "r²SCAN single point with band energies, 2 runs (9 atoms, 36 k-points): 7 s (bands at 5 k-points) and 18 s (bands at 59 k-points) on 4 vCPUs (AMD EPYC).", "r²SCAN+SOC single point with band energies, 3 runs (9 atoms, 36 k-points): from 9 s (bands at 15 k-points) to 15 s (bands at 27 k-points) on 16 vCPUs (AMD EPYC), summing to 36 s.", "r²SCAN+SOC single point with band energies, 2 runs (9 atoms, 36 k-points, bands at 169 k-points): 4.8 to 6.1 min each on 4 vCPUs (Intel Xeon).", "BoltzTraP2, band interpolation and Boltzmann transport, 3 runs (9 atoms, 7 bands): from 24 s (202 irreducible k-points) to 45 s (386 irreducible k-points) on 4 vCPUs (AMD EPYC), summing to 1.9 min.", "Together these used 64 vCPU-minutes."]}}